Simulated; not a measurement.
{"formula": "Ba9Ge4O", "space_group": "I4/m", "property": "surface energy and band edges", "of": {"face": "(1 1 0)", "termination": "Ba, with Ge at 1.73 Å beneath it as cut"}, "method": {"name": "r²SCAN on a slab, with HSE06 for the band edges that are marked so", "program": "dft", "known_error": "In our tests on ten faces, ionisation energies were on average 0.4 eV off in HSE06 and 0.8 in r²SCAN, and up to 1.1 and 1.7 too low (MgO), and seven faces' affinities 0.3 and 0.4 eV off on average, and up to 0.9 and 1.2; the surface energy is untested."}, "notes": ["The cut isn't flat, but goes round some atoms.", "The slab is bare and stoichiometric. A learned potential (PET-OMat) chose its cut and starting positions, from which r²SCAN relaxed it, with its middle held. A reconstruction may have been missed."], "caution": "The crystal's structure or ground state is in some doubt; see the notes after the results.", "values": {"surface_energy_J_per_m2": 0.51, "ionisation_energy_eV": 2.02, "electron_affinity_eV": 1.7, "ionisation_energy_hse06_eV": 2.17, "electron_affinity_hse06_eV": 1.73, "gap_at_face_eV": 0.31, "tensile_surface_stress_averaged_over_directions_N_per_m": 0.8, "outer_atoms_move_out_from_slab_middle_A": {"Ba": -0.34}}, "structure": {"cell": {"a": 13.491, "c": 5.591}, "sites": [["Ba", "2a", 0, 0, 0], ["Ba", "8h", 0.1204, 0.3543, 0], ["Ba", "8h", 0.3289, 0.607, 0], ["Ge", "8h", 0.0993, 0.7559, 0], ["O", "2b", 0, 0, 0.5]], "relaxed_in": "r²SCAN", "starting_structure": "a calculated one, made by putting other elements into a structure from the Materials Project or the Crystallography Open Database and relaxing it with the learned potential PET-OMat", "slab": {"atoms": 42, "thickness_A": 28.6, "surface_cell": {"a": 5.59, "b": 9.94, "gamma": 73.7}}}, "ground_state": {"method": "r²SCAN", "program": "dft", "energy_above_hull_meV_per_atom": 31, "magnetic_order": "none"}, "notes_on_the_results": {"notes": ["The cut breaks 11.2 Ba–Ge (3.32 to 3.82 Å) bonds per nm², besides 7.5 Ba–Ba (3.74 Å) contacts, for the two new faces together.", "The remaining notes are on the crystal's structure and ground state.", "In r²SCAN, a gap as narrow as this crystal's is often half the real one, or less."]}, "run_times": {"this_property": ["The learned potential PET-OMat, first guess at the structure, which DFT may not use (14 atoms): 11 s on 4 vCPUs (AMD EPYC).", "The learned potential PET-OMat, screening and relaxations of candidate slabs, 4 runs (at most 128 atoms): from 47 s (1 face) to 7.6 min (13 faces) on 16 vCPUs, summing to 12 min.", "r²SCAN relaxation in a fixed cell, 9 runs (cell with vacuum): from 37 s (28 atoms, 21 k-points, 5 steps) to 13 min (84 atoms, 12 k-points, 7 steps) on 16 vCPUs, summing to 26 min.", "r²SCAN relaxation in a fixed cell (56 atoms, 4 k-points, cell with vacuum, 6 steps): 2.5 min on 4 vCPUs (Intel Xeon 6975P-C).", "r²SCAN single point, 14 runs: from 16 s (28 atoms, 9 k-points, cell with vacuum) to 4.5 min (84 atoms, 25 k-points, cell with vacuum) on 16 vCPUs, summing to 17 min.", "r²SCAN single point, 4 runs: from 38 s (14 atoms, 72 k-points) to 2.5 min (56 atoms, 9 k-points, cell with vacuum) on 4 vCPUs (Intel Xeon), summing to 5.3 min.", "r²SCAN single point with band energies, 3 runs (cell with vacuum): from 1.7 min (42 atoms, 18 k-points, bands at 18 k-points) to 6.2 min (84 atoms, 25 k-points, bands at 14 k-points) on 16 vCPUs, summing to 10 min.", "r²SCAN single point with band energies, 2 runs (14 atoms, bands at 1 k-point): 16 s (45 k-points) and 18 s (81 k-points) on 4 vCPUs (Intel Xeon).", "HSE06 single point with band energies (14 atoms, 45 k-points, bands at 6 k-points): 24 s on 16 vCPUs (AMD EPYC).", "HSE06 single point, 3 runs (cell with vacuum): from 91 s (28 atoms, 9 k-points) to 4.3 min (28 atoms, 8 k-points) on 16 vCPUs, summing to 8.3 min.", "Together these used 20 vCPU-hours.", "These runs were for 4 cuts of its faces together."]}}